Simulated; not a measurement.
{"property": "core-level binding energies and their shifts (XPS)", "surface": "amorphous SiO₂ with 4.1 Si–CH₃ per nm²", "species": "SiCl4 (silicon tetrachloride), after a reaction on the surface. It is split into Cl3Si (bonded to the surface's O) and Cl (bonded to the surface's Si). Within the adsorbate 1 Si–Cl bond opened. Within the slab 1 Si–O bond opened.", "structure_from": "r²SCAN+rVV10 in our DFT code relaxed it, after a search with a learned potential. That search was for the whole adsorbate and met this product on the way, so other products may lie lower, and the barrier to it wasn't calculated. In that functional it lies at -1.76 eV from the clean slab and the free adsorbate.", "series": ["Core levels of the products of the adsorption of the chlorosilanes on amorphous SiO₂ with 4.1 Si–CH₃ per nm², changing the number of Cl", "Core levels of the products of the adsorption of the methylchlorosilanes on amorphous SiO₂ with 4.1 Si–CH₃ per nm², changing the number of Cl", "Core levels of the products of the adsorption of the compounds SiX4 on amorphous SiO₂ with 4.1 Si–CH₃ per nm², changing the ligands", "Core levels of the products of the adsorption of the compounds MCl4 on amorphous SiO₂ with 4.1 Si–CH₃ per nm², changing the central atom M", "Core levels of the products of the adsorption of SiCl4 on the metals, nitrides and oxides that meet in selective deposition, changing the surface", "Core levels of the products of the adsorption of SiCl4 on amorphous SiO₂, changing how the surface is ended"], "slab": "The slab was cut from a glass that the learned potential PET-MAD-S 1.6 quenched from the melt, and that r²SCAN+rVV10 relaxed to zero stress. Its lower part is held, and the cut bonds there are capped with H or OH. That potential chose which silanols to condense, and annealed the top, and r²SCAN+rVV10 then chose among several forms. CH₃ took the place of every silanol's OH, and one Si bears two. Here its cell has 54 O, 30 Si, 24 H, 6 C and 4 Cl in all, on 1.45 nm², which makes 0.69 of the added species per nm². This is one patch of 1.5 nm² of one glass, whose sites differ from each other and from other patches'. It has strained small rings, and hollows about 5 Å deep. Its CH₃ are crowded, so taking one off can also release strain.", "definition": "A binding energy is the energy that takes one electron out of that atom's core shell, with the other electrons relaxed and the nuclei held, as in the main line of an X-ray photoelectron spectrum (XPS). It counts from the clean face's vacuum level, with the substrate's own lines held where they are on the clean face, as spectra are aligned in practice. A measured spectrum counts from the sample's Fermi level, and so lies several eV lower, so it's the distances between the lines here, the substrate's included, that compare with one. A shift is this line less the other, so that a positive one is a higher binding energy. Its initial-state part is the change in the depth of the shell's Kohn–Sham level without a hole, and its final-state part is the rest, which is negative where the hole is better screened. Satellites, multiplets and vibrations are left out.", "method": "Plane-wave PAW DFT in VASP 6.6.1, in r²SCAN, HSE06 and PBEsol, all on that one structure, with a cutoff of 450 eV, real-space projectors, Gaussian smearing of 0.05 eV, the Γ point, and the Coulomb kernel cut off across the vacuum. The PAW files are O, Si_GW, H, C and Cl_GW. Each energy is the difference of two self-consistent total energies, with and without the hole (ΔSCF). The hole is spherical and has no spin, and the rest of the core is frozen. The runs have no spin. The electron leaves the slab. Our own classical correction turns the thin slab, with a hole in every cell, into a thick solid with one hole. It treats the hole as a charge in a layered dielectric (after Komsa and Pasquarello, Phys. Rev. Lett. 110, 095505, 2013), whose permittivity is the slab's own answer to a field in r²SCAN. With a hole the bands' fillings are held, with few or no empty bands, so VASP's warnings of too few bands and of their order are expected. The energy is minimised until a step gains under 3 meV, or for at most 16 steps (twice, if those still gain over 30), in PBEsol from the ground state's orbitals, and then in each other functional from the last one's. That aims at the state which grows out of the ground state, though where the hole pulls an empty level down, electrons can drift into it. Charges are Bader's, from critic2, and count the hole's own. They're only a rough guide to a shift, since a hole makes its atom's basin swell, and the border between two atoms of one element moves easily. So a species' gain of Bader electrons overstates what the hole draws from the slab, most of all where its atom is bonded to the surface. A bond here is a distance within about 0.4 Å of the sum of two covalent radii.", "scale": "The calculation gives only differences, so each functional is made to match one measured line of each element, which no shift depends on: Si 2p3/2 at 107.1 eV in SiH4 gas (our estimate from the 107.3 eV that Ozaki et al., 2016 give for Si 2p, which we take for the doublet's centre); Cl 2p3/2 at 207.39 eV in HCl gas (as given by Beach, 1985); O 1s at 539.9 eV in H2O gas (as given by Ozaki et al., 2016).", "known_errors": "Our lab check was on OH, water and small molecules on oxides, half of them on TiO₂. r²SCAN missed 14 measured shifts between two lines of one element in one sample by 0.30 eV on average, or 11% of their mean size (HSE06 by 0.31 eV and PBEsol by 0.29 eV), and by 1.1 at most, and had the right sign in 14 of the 14 of 0.2 eV or more. It missed 4 distances between lines of unlike elements by 0.34 eV on average, or 0.16% (HSE06 by 0.26 eV and PBEsol by 0.53 eV), and by 0.5 at most. That met our own marks. It had no case like this one, with such a species on this sort of substrate, so these values' errors may be larger. On the molecules by which we chose the PAW files, r²SCAN's shifts differed on average from those of all-electron PySCF, whose whole core relaxes, by 0.18 eV for Si (7%; 6 molecules; 0.11 eV in the final-state part alone), 0.09 eV for Cl (3%; 7 molecules; 0.03 eV in the final-state part alone) and 0.03 eV for O (2%; 8 molecules; 0.05 eV in the final-state part alone). In tests on a few insulators and semiconductors, a line moved by 0.03 eV on average and 0.16 at most with the holes twice as far apart, at the same coverage (21 holes, in PBEsol); by 0.03 eV on average and 0.10 at most with a thicker slab (9 holes, in PBEsol); by 0.01 eV on average and 0.08 at most with a finer k-mesh (15 holes, in PBEsol); by 0.03 eV on average and 0.13 at most with a cutoff of 600 eV and exact projectors (9 holes, in r²SCAN). Between our thin slabs of one compound, the distance of the substrate's own lines from each other varies by up to about 0.4 eV (0.7 in SrTiO₃). No shift of a surface species from a free molecule was checked against measurements, and such a one also has the error of the face's vacuum level. The lines are for this coverage, and include the field of the species in the other cells. In three PBEsol tests outside metals, a quarter of the coverage moved a line by 0.14 to 0.37 eV, or 14 to 27% of the species' change to the vacuum level. A line also depends on its structure: bonds 0.02 Å shorter moved one molecule's Hf 4f by 0.22 eV.", "substrate": {"about": "Its own lines are of a hole on one atom near the clean slab's middle, which is only 5 Å under its outermost atoms, moved by their initial-state shifts to the mean of that element's atoms there.", "binding_energy_eV": {"Si 2p3/2": {"r²SCAN": 108.09, "HSE06": 108.1, "PBEsol": 107.83}, "O 1s": {"r²SCAN": 537.34, "HSE06": 537.28, "PBEsol": 537.31}}, "standard_deviation_of_those_atoms'_levels_in_r²SCAN_eV": {"Si": 0.22, "O": 0.18}, "electronic_permittivity_in_the_slab's_middle_in_r²SCAN": 2.3, "change_of_the_vacuum_level_from_the_clean_face's_in_r²SCAN_eV": 0.18}, "lines": [{"line": "Si 2p3/2", "atom": "Si1", "which_is": "Si in Cl3Si, bonded to 3 Cl, and to O of the surface", "atoms_like_it_with_itself": 1, "bond_lengths_ang": {"Cl": [2.01, 2.02, 2.04], "surface O": [1.6]}, "height_over_the_clean_face's_outermost_heavy_atom_ang": -1.4, "binding_energy_eV": {"r²SCAN": 108.66, "HSE06": 108.72, "PBEsol": 108.39}, "shifts": [{"from": "the substrate's own line", "eV": {"r²SCAN": 0.57, "HSE06": 0.62, "PBEsol": 0.55}, "initial-state_part_in_r²SCAN_eV": 1.03, "final-state_part_in_r²SCAN_eV": -0.46}, {"from": "free SiCl4's Si bonded to 4 Cl", "eV": {"r²SCAN": -1.54, "HSE06": -1.56, "PBEsol": -1.6}, "initial-state_part_in_r²SCAN_eV": -0.85, "final-state_part_in_r²SCAN_eV": -0.69}], "in_r²SCAN": {"bader_charge_without_and_with_the_hole_e": [3.01, 2.68], "species'_gain_of_bader_electrons_with_the_hole": 0.24, "correction_for_the_hole's_images_already_included_eV": 2.21}}, {"line": "Cl 2p3/2", "atom": "Cl2", "which_is": "Cl, bonded to Si of the surface", "atoms_like_it_with_itself": 1, "bond_lengths_ang": {"surface Si": [2.03]}, "height_over_the_clean_face's_outermost_heavy_atom_ang": 0.3, "binding_energy_eV": {"r²SCAN": 205.2, "HSE06": 205.2, "PBEsol": 205.16}, "shifts": [{"from": "free SiCl4's Cl bonded to Si", "eV": {"r²SCAN": -1.51, "HSE06": -1.52, "PBEsol": -1.54}, "initial-state_part_in_r²SCAN_eV": -0.92, "final-state_part_in_r²SCAN_eV": -0.59}], "in_r²SCAN": {"bader_charge_without_and_with_the_hole_e": [-0.77, 0.04], "species'_gain_of_bader_electrons_with_the_hole": 0.19, "correction_for_the_hole's_images_already_included_eV": 2.31}}, {"line": "Cl 2p3/2", "atom": "Cl3", "which_is": "Cl in Cl3Si, bonded to Si", "atoms_like_it_with_itself": 3, "bond_lengths_ang": {"Si": [2.04]}, "height_over_the_clean_face's_outermost_heavy_atom_ang": -1.0, "binding_energy_eV": {"r²SCAN": 205.36, "HSE06": 205.35, "PBEsol": 205.29}, "shifts": [{"from": "free SiCl4's Cl bonded to Si", "eV": {"r²SCAN": -1.36, "HSE06": -1.37, "PBEsol": -1.41}, "initial-state_part_in_r²SCAN_eV": -0.52, "final-state_part_in_r²SCAN_eV": -0.84}], "in_r²SCAN": {"bader_charge_without_and_with_the_hole_e": [-0.74, 0.03], "species'_gain_of_bader_electrons_with_the_hole": 0.11, "range_of_the_like_atoms'_initial-state_shifts_from_this_one_eV": [-0.14, 0.03], "correction_for_the_hole's_images_already_included_eV": 2.23}}, {"line": "Si 2p3/2", "atom": "Si4", "which_is": "surface Si bonded to 3 O, and to Cl of the species", "atoms_like_it_with_itself": 1, "bond_lengths_ang": {"O": [1.59, 1.6, 1.6], "species Cl": [2.03]}, "height_over_the_clean_face's_outermost_heavy_atom_ang": -1.3, "binding_energy_eV": {"r²SCAN": 108.08, "HSE06": 108.11, "PBEsol": 107.84}, "shifts": [{"from": "the substrate's own line", "eV": {"r²SCAN": -0.01, "HSE06": 0.01, "PBEsol": 0.0}, "initial-state_part_in_r²SCAN_eV": 0.02, "final-state_part_in_r²SCAN_eV": -0.03}], "in_r²SCAN": {"bader_charge_without_and_with_the_hole_e": [3.17, 3.27], "correction_for_the_hole's_images_already_included_eV": 2.21}}, {"line": "O 1s", "atom": "O5", "which_is": "surface O bonded to Si, and to Si of the species", "atoms_like_it_with_itself": 1, "bond_lengths_ang": {"Si": [1.63], "species Si": [1.6]}, "height_over_the_clean_face's_outermost_heavy_atom_ang": -2.3, "binding_energy_eV": {"r²SCAN": 537.62, "HSE06": 537.58, "PBEsol": 537.58}, "shifts": [{"from": "the substrate's own line", "eV": {"r²SCAN": 0.29, "HSE06": 0.3, "PBEsol": 0.28}, "initial-state_part_in_r²SCAN_eV": 0.34, "final-state_part_in_r²SCAN_eV": -0.05}], "in_r²SCAN": {"bader_charge_without_and_with_the_hole_e": [-1.61, -0.91], "correction_for_the_hole's_images_already_included_eV": 2.16}}], "agreement_of_the_functionals": {"shifts_whose_sign_they_agree_on": 5, "shifts_whose_sign_they_disagree_on": 0, "other_shifts_within_0.1_eV_of_zero_in_one_or_more": 1, "their_mean_span": "0.04 eV, or 4% of the shifts' mean size"}, "clean_face's_top_atoms'_binding_energies_in_r²SCAN_eV": ["Si bonded to 3 O and C, 1.6 Å deep: 107.43", "O bonded to 2 Si, 1.6 Å deep: 537.11", "Si bonded to 2 O and 2 C, 1.8 Å deep: 106.66", "Si bonded to 4 O, 2.1 Å deep: 108.08"], "structure": {"about": "In Å, with z along the outward normal. The atoms with lines are numbered, and the rest of the species and the slab's nearest atoms follow.", "cell_ang": [[12.048, 0.0, 0.0], [-0.184, 12.041, 0.0], [0.0, 0.0, 22.0]], "atoms": ["Si1 0.00 0.00 0.00", "Cl2 -3.04 5.23 1.67", "Cl3 -0.72 -1.85 0.43", "Si4 -2.83 3.97 0.09", "O5 -1.03 0.84 -0.89", "Cl 1.70 -0.21 -1.04", "Cl 0.32 1.00 1.73", "O -3.20 2.50 0.60", "O -3.79 4.33 -1.14", "O -1.32 4.01 -0.40", "Si -2.09 0.61 -2.10", "O -3.55 0.79 -1.45", "O -1.83 -0.88 -2.66", "O -1.83 1.69 -3.28", "H -4.96 7.30 1.80", "H -3.63 7.94 0.84", "O 3.37 -2.54 -1.61", "H 3.05 2.00 0.30", "H 2.00 -2.37 1.39", "Si -4.05 1.24 0.05", "Si -0.19 4.82 -1.21", "H 3.35 0.67 1.39", "Si -4.40 5.47 -2.10", "H -3.70 -1.08 0.93", "H -2.76 0.15 1.78", "O 4.61 0.74 -1.90", "H 3.48 -1.40 1.33", "C 3.84 1.46 0.82", "O 0.80 1.61 -3.65", "C -4.70 8.01 1.02", "O 2.96 2.63 -2.56"]}, "run_times": ["the ground state of a slab in VASP, in PBEsol and then r²SCAN and then HSE06, with its answer to a field (118 atoms): 896 s on 16 vCPUs (AMD EPYC).", "a core hole of a slab in VASP, in PBEsol and then r²SCAN and then HSE06, 5 runs (118 atoms): 397 to 526 s each on 16 vCPUs (AMD EPYC, Intel Xeon)."]}